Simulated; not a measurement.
{"material": "amorphous SiO₂/largely crystalline HfO₂ with an oxide layer of 75% Sn and 25% Ag", "family": "dipole layers between amorphous silica and largely crystalline hafnia", "design": {"dopant": "Sn", "codopant": "Ag", "share": 25}, "added_cations_1e14_per_cm2": {"Ag": 1.81, "Sn": 5.44}, "method": "Learned potentials made this structure. NEP89 quenched the two films, and PET-MAD relaxed them, and then, with every mass set to 25 u, melted the middle of the stack at 5000 K, held it at 3200 K for 4.5 ps, cooled it to 1400 K in 9 ps and then to 100 K, and relaxed it. r²SCAN at 500 eV (PAW, Γ point, dipole correction) then relaxed it for up to 12 steps, towards 0.12 eV/Å. Atoms tagged 0 stayed where the potentials put them, and those tagged 2 moved as one body. The undoped stacks' and crystalline oxides' values were calculated beforehand in the DFT code, with the same PAW files. A threshold shift is the vacuum step of a blank, which is the same stack with a layer of HfO₂, less this stack's.", "check_against_measurements": "This method missed its check: for six elements, differences between mean shifts were 0.32 V off, where 0.25 was allowed and predicting no change gives 0.44. That supports a large change's direction, and not its size. The other quantities are unchecked. No measured shift was compared for Ag. No measured shift was compared for Sn.", "limits": "There is no silicon channel, gate metal or fixed charge, and the layer was put at the interface by hand. The potentials have no explicit long-range electrostatics. PET-MAD's energies favour large dipoles more than r²SCAN's do, so it probably exaggerates differences between layers. The slab's free faces can set its gap. The melt's height is fixed by an assumed volume for each oxide, which the added thickness mostly repeats.", "note": "This is one small glass. Its step scatters from glass to glass by 0.6 to 1.2 V, depending on the layer, so only the mean of many is a prediction. A state's shares are as the DFT code divides it among the atoms, and another division would give other shares.", "zero_of_the_shifts": "The blank only adds HfO₂ to HfO₂, which should shift nothing, yet its vacuum step lies 0.26 ± 0.05 V from that of the stack with no layer, for an unknown cause. So the zero of these shifts is unsure by about that much, and those from the blank were mostly more negative than the measured ones. This layer's mean shift is negative from the blank and positive from the stack with no layer, so the calculation doesn't show which way it moves a threshold.", "threshold_shift_of_all_cells_V": {"mean": -0.268, "standard_error": 0.071, "cells": 116, "mean_from_the_stack_with_no_layer": 0.018}, "r2SCAN": {"vacuum_step_hafnia_less_silica_eV": -1.283, "slab_gap_eV": 2.892, "highest_filled_state_shares": {"Si": 0.0, "O": 0.47, "Hf": 0.03, "Sn": 0.01, "Ag": 0.49}, "lowest_empty_state_shares": {"Si": 0.01, "O": 0.56, "Hf": 0.08, "Sn": 0.21, "Ag": 0.14}, "threshold_shift_V": -0.634, "largest_force_left_eV_per_angstrom": 0.061, "dopants": {"Ag": {"effective_coordination_number": 3.87, "oxygen_bond_angstrom": 2.433, "share_of_its_oxygens_on_Si": 0.44, "share_of_its_oxygens_on_Hf": 0.67}, "Sn": {"effective_coordination_number": 5.09, "oxygen_bond_angstrom": 2.034, "share_of_its_oxygens_on_Si": 0.16, "share_of_its_oxygens_on_Hf": 0.76}}, "Si_O_Si_bridges": 44, "oxygens_on_one_Si": 8, "O_O_bonds": 0}, "structure_from_the_learned_potentials": {"cell_angstrom": [10.5, 10.5, 29.0], "elements": "Si Si O O Si O Si O O O O O Si O O O Si O O O O Si O O Si O O O O O Si O O O O O O Si O O Si O O O Si O O O O O O Si O Si O O O Si O Si Si O Si Si Si Si Si O Si O Si O O O O Hf O Hf O O Hf O O Hf Hf Hf O Hf Hf O Hf O O O O O O O O Hf Hf O O O Hf Hf O Hf O O O O O Hf O O Hf Hf O O O Hf O O O O O Hf O O O Hf Hf O O O O Hf Hf Hf O O O O O O O Sn O O O Sn Ag O Ag Sn O O Sn O Sn O Sn O O", "tags": "111011001010100101001111001110011000111011100111001000000111101000000110222122221111121121111222212122212212221121122211112111211122212211212121111111111111111111111", "positions_angstrom": [[7.018, 8.15, 11.707], [0.415, 5.981, 10.278], [9.752, 7.142, 9.989], [8.092, 8.083, 7.703], [0.318, 3.215, 8.946], [8.089, 8.249, 12.878], [3.524, 4.917, 7.728], [3.116, 3.634, 6.784], [1.802, 9.508, 10.279], [4.098, 6.416, 5.236], [4.243, 3.226, 11.336], [0.769, 2.7, 5.807], [1.583, 8.38, 11.421], [2.774, 8.664, 6.206], [2.64, 6.227, 7.369], [7.691, 1.367, 9.623], [5.498, 5.743, 5.869], [0.657, 4.826, 9.135], [1.29, 6.825, 5.281], [4.812, 10.078, 5.8], [3.728, 0.582, 10.733], [4.45, 4.639, 10.534], [10.112, 0.654, 14.729], [4.06, 2.382, 17.694], [6.309, 0.128, 5.995], [5.06, 5.32, 7.375], [5.521, 8.076, 12.375], [4.212, 5.979, 11.411], [3.413, 4.61, 9.298], [6.863, 2.955, 7.438], [2.055, 2.389, 6.764], [5.196, 2.038, 9.219], [2.931, 8.194, 12.382], [10.346, 6.828, 7.622], [1.585, 2.335, 8.322], [8.13, 5.674, 8.716], [9.659, 3.164, 13.031], [7.414, 0.553, 11.016], [6.074, 1.277, 11.627], [6.619, 6.899, 5.813], [9.652, 3.779, 11.558], [10.309, 2.773, 10.422], [7.155, 6.789, 10.846], [3.594, 10.123, 8.236], [2.75, 7.057, 5.976], [8.188, 4.262, 11.032], [5.945, 4.679, 9.938], [7.105, 9.467, 10.737], [6.418, 1.572, 5.235], [9.166, 7.465, 5.381], [8.636, 0.635, 12.069], [3.431, 10.082, 6.629], [10.021, 4.987, 5.87], [7.791, 7.989, 6.095], [2.642, 0.963, 6.265], [6.151, 4.342, 5.261], [6.517, 0.387, 7.58], [4.223, 7.589, 11.551], [0.42, 8.676, 12.525], [3.346, 9.811, 9.796], [4.793, 1.795, 10.777], [9.66, 3.036, 7.791], [7.383, 5.35, 10.14], [9.029, 7.041, 8.542], [10.364, 6.546, 6.011], [6.956, 3.012, 5.805], [6.589, 1.735, 8.465], [8.534, 3.008, 5.408], [9.867, 3.431, 6.216], [0.016, 5.151, 11.595], [5.488, 2.609, 16.986], [7.341, 9.453, 5.542], [6.041, 7.36, 23.758], [8.433, 9.108, 21.751], [3.234, 0.359, 23.706], [3.414, 1.998, 19.591], [5.712, 2.109, 21.947], [9.85, 0.356, 22.236], [6.04, 0.36, 23.759], [3.184, 9.11, 21.749], [0.41, 1.522, 18.89], [9.416, 2.814, 19.341], [9.257, 0.394, 17.682], [7.812, 6.05, 19.597], [7.49, 0.682, 16.593], [7.185, 9.108, 23.336], [0.714, 6.948, 16.277], [7.625, 2.329, 19.82], [4.599, 7.359, 22.232], [4.182, 5.692, 18.479], [2.701, 8.898, 19.62], [4.217, 3.757, 20.198], [4.448, 7.816, 20.176], [5.712, 5.608, 21.946], [3.183, 2.11, 21.749], [0.792, 0.356, 23.762], [3.183, 5.612, 21.75], [1.827, 7.035, 19.753], [8.482, 3.86, 23.71], [0.285, 6.907, 18.282], [1.937, 5.606, 23.337], [6.041, 3.86, 23.76], [0.462, 9.108, 21.949], [8.27, 6.142, 15.352], [7.186, 5.608, 23.337], [1.936, 2.107, 23.337], [1.494, 5.245, 17.938], [7.186, 2.108, 23.337], [0.791, 3.857, 23.765], [3.232, 3.859, 23.705], [4.125, 8.817, 17.968], [8.586, 2.967, 16.048], [8.433, 2.11, 21.752], [7.784, 7.96, 16.001], [7.666, 9.935, 15.06], [3.233, 7.36, 23.708], [9.849, 7.357, 22.237], [4.6, 3.86, 22.232], [6.934, 9.542, 17.618], [7.132, 7.952, 19.757], [9.914, 0.222, 20.157], [2.749, 5.134, 19.568], [0.461, 5.607, 21.95], [5.914, 4.1, 16.526], [1.743, 3.08, 19.407], [7.2, 0.197, 19.888], [0.46, 2.107, 21.952], [0.335, 9.778, 16.538], [4.495, 0.242, 20.073], [2.028, 0.429, 19.629], [0.793, 7.357, 23.761], [1.938, 9.106, 23.336], [9.849, 3.857, 22.238], [1.456, 5.885, 13.959], [8.482, 7.359, 23.711], [8.482, 0.358, 23.709], [7.07, 4.219, 19.833], [8.68, 9.349, 19.322], [4.6, 0.36, 22.234], [10.138, 2.63, 14.842], [5.711, 9.11, 21.946], [6.831, 6.439, 17.643], [8.433, 5.611, 21.752], [1.124, 8.88, 18.192], [5.798, 7.896, 15.68], [9.116, 5.453, 18.161], [6.694, 2.093, 18.02], [9.071, 9.858, 13.512], [9.225, 8.292, 17.526], [4.176, 8.434, 10.147], [1.64, 6.944, 10.653], [1.875, 5.296, 15.89], [4.051, 8.81, 14.684], [1.217, 3.494, 15.513], [3.444, 0.222, 16.65], [0.936, 7.691, 14.327], [9.569, 7.356, 20.006], [9.726, 8.582, 14.964], [7.806, 4.779, 16.66], [1.838, 9.269, 15.197], [5.702, 9.285, 19.364], [3.612, 6.178, 15.73], [4.838, 6.88, 17.1], [5.722, 1.447, 15.87], [1.142, 1.015, 17.068]]}, "structure_after_r2SCAN": {"cell_angstrom": [10.5, 10.5, 29.0], "elements": "Si Si O O Si O Si O O O O O Si O O O Si O O O O Si O O Si O O O O O Si O O O O O O Si O O Si O O O Si O O O O O O Si O Si O O O Si O Si Si O Si Si Si Si Si O Si O Si O O O O Hf O Hf O O Hf O O Hf Hf Hf O Hf Hf O Hf O O O O O O O O Hf Hf O O O Hf Hf O Hf O O O O O Hf O O Hf Hf O O O Hf O O O O O Hf O O O Hf Hf O O O O Hf Hf Hf O O O O O O O Sn O O O Sn Ag O Ag Sn O O Sn O Sn O Sn O O", "tags": "111011001010100101001111001110011000111011100111001000000111101000000110222122221111121121111222212122212212221121122211112111211122212211212121111111111111111111111", "positions_angstrom": [[7.056, 8.144, 11.704], [0.439, 5.98, 10.232], [9.762, 7.141, 9.982], [8.092, 8.083, 7.703], [0.321, 3.21, 8.938], [8.147, 8.233, 12.858], [3.524, 4.917, 7.728], [3.116, 3.634, 6.784], [1.842, 9.519, 10.232], [4.098, 6.416, 5.236], [4.271, 3.211, 11.349], [0.769, 2.7, 5.807], [1.624, 8.359, 11.33], [2.774, 8.664, 6.206], [2.64, 6.227, 7.369], [7.707, 1.363, 9.607], [5.498, 5.743, 5.869], [0.66, 4.821, 9.095], [1.29, 6.825, 5.281], [4.812, 10.078, 5.8], [3.782, 0.554, 10.758], [4.479, 4.618, 10.534], [10.389, 0.564, 14.561], [4.369, 2.377, 17.563], [6.309, 0.128, 5.995], [5.06, 5.32, 7.375], [5.553, 8.072, 12.364], [4.249, 5.969, 11.398], [3.439, 4.598, 9.298], [6.863, 2.955, 7.438], [2.055, 2.389, 6.764], [5.204, 2.026, 9.229], [2.949, 8.163, 12.313], [10.346, 6.828, 7.622], [1.585, 2.335, 8.322], [8.13, 5.674, 8.716], [9.795, 3.162, 13.026], [7.461, 0.544, 11.004], [6.13, 1.278, 11.63], [6.619, 6.899, 5.813], [9.719, 3.797, 11.563], [10.338, 2.777, 10.421], [7.171, 6.784, 10.844], [3.594, 10.123, 8.236], [2.75, 7.057, 5.976], [8.247, 4.283, 11.058], [5.982, 4.644, 9.958], [7.13, 9.461, 10.733], [6.418, 1.572, 5.235], [9.166, 7.465, 5.381], [8.709, 0.603, 12.024], [3.431, 10.082, 6.629], [10.021, 4.987, 5.87], [7.791, 7.989, 6.095], [2.642, 0.963, 6.265], [6.151, 4.342, 5.261], [6.517, 0.387, 7.58], [4.269, 7.577, 11.523], [0.459, 8.62, 12.429], [3.394, 9.809, 9.793], [4.834, 1.783, 10.796], [9.66, 3.036, 7.791], [7.41, 5.34, 10.153], [9.029, 7.041, 8.542], [10.364, 6.546, 6.011], [6.956, 3.012, 5.805], [6.589, 1.735, 8.465], [8.534, 3.008, 5.408], [9.867, 3.431, 6.216], [0.088, 5.17, 11.574], [5.81, 2.593, 16.873], [7.341, 9.453, 5.542], [6.407, 7.311, 23.627], [8.799, 9.06, 21.619], [3.6, 0.31, 23.574], [3.756, 1.948, 19.466], [6.078, 2.061, 21.816], [10.216, 0.307, 22.105], [6.406, 0.312, 23.627], [3.55, 9.062, 21.617], [0.747, 1.461, 18.729], [9.756, 2.748, 19.206], [9.562, 0.333, 17.567], [8.152, 5.998, 19.486], [7.77, 0.62, 16.522], [7.551, 9.06, 23.204], [0.943, 6.798, 16.119], [7.969, 2.276, 19.706], [4.965, 7.311, 22.1], [4.557, 5.638, 18.376], [3.038, 8.835, 19.464], [4.56, 3.7, 20.07], [4.805, 7.774, 20.043], [6.078, 5.56, 21.815], [3.549, 2.062, 21.618], [1.158, 0.308, 23.63], [3.549, 5.564, 21.618], [2.179, 6.982, 19.619], [8.848, 3.812, 23.579], [0.625, 6.848, 18.15], [2.303, 5.558, 23.205], [6.407, 3.812, 23.628], [0.828, 9.06, 21.817], [8.581, 6.08, 15.232], [7.552, 5.56, 23.205], [2.302, 2.059, 23.205], [1.858, 5.201, 17.8], [7.552, 2.06, 23.205], [1.157, 3.809, 23.633], [3.598, 3.811, 23.573], [4.442, 8.758, 17.839], [8.924, 2.902, 15.99], [8.799, 2.062, 21.62], [8.073, 7.896, 15.9], [7.941, 9.904, 14.99], [3.599, 7.311, 23.576], [10.215, 7.308, 22.105], [4.966, 3.812, 22.101], [7.23, 9.458, 17.513], [7.478, 7.895, 19.67], [10.285, 0.156, 20.022], [3.105, 5.081, 19.434], [0.827, 5.559, 21.818], [6.261, 4.075, 16.419], [2.082, 3.016, 19.259], [7.55, 0.142, 19.765], [0.826, 2.059, 21.82], [0.607, 9.705, 16.385], [4.867, 0.218, 19.94], [2.384, 0.367, 19.431], [1.159, 7.309, 23.63], [2.304, 9.058, 23.204], [10.215, 3.808, 22.106], [1.777, 5.82, 13.807], [8.848, 7.311, 23.58], [8.848, 0.309, 23.578], [7.416, 4.163, 19.729], [9.027, 9.292, 19.22], [4.966, 0.312, 22.102], [10.436, 2.538, 14.757], [6.077, 9.062, 21.814], [7.164, 6.412, 17.525], [8.799, 5.563, 21.62], [1.475, 8.798, 18.006], [6.094, 7.82, 15.533], [9.453, 5.397, 18.053], [6.98, 2.051, 17.933], [9.269, 9.792, 13.397], [9.555, 8.241, 17.407], [4.228, 8.428, 10.12], [1.682, 6.944, 10.53], [2.195, 5.221, 15.74], [4.242, 8.69, 14.704], [1.53, 3.43, 15.358], [3.75, 0.266, 16.466], [1.117, 7.572, 14.198], [9.925, 7.301, 19.879], [9.941, 8.499, 14.844], [8.153, 4.728, 16.556], [2.06, 9.143, 15.031], [6.044, 9.223, 19.249], [3.921, 6.118, 15.624], [5.159, 6.83, 16.984], [6.04, 1.432, 15.759], [1.415, 0.959, 16.873]]}, "run_times": ["melt and quench of 2 cells with the learned potential PET-MAD, 64 runs (165 atoms): 2,189 to 5,012 s each on 4 vCPUs (AMD EPYC, Intel Xeon).", "r²SCAN relaxation, 127 runs (165 atoms): 136 to 1,533 s each on 16 vCPUs (AMD EPYC, Intel Xeon).", "HSE06 single point, 4 runs (165 atoms): 758 to 1,166 s each on 16 vCPUs (Intel Xeon)."]}